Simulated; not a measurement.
{"property": "adsorption energy", "adsorbate": "CH4", "adsorbate_name": "methane", "adsorbate_formula": "CH4", "surface": "bare amorphous InGaZnO₄", "series": ["Adsorption of the hydrides of C, N, O and F on bare amorphous InGaZnO₄, changing the element", "Adsorption of the fluoromethanes on bare amorphous InGaZnO₄, changing the number of F", "Adsorption of compounds of C on bare amorphous InGaZnO₄, changing the ligands", "Adsorption of the compounds MH4 on bare amorphous InGaZnO₄, changing the central atom M"], "definition": "The energy of the slab with one adsorbate, less those of the relaxed clean slab and the free adsorbate, so that a negative one means binding. It has no zero-point, thermal or spin–orbit term.", "method": "Plane-wave PAW DFT, with a dipole correction and Gaussian smearing of 0.01 eV, extrapolated to none. r²SCAN+rVV10 relaxed the slabs at a cutoff of 570 eV with the Γ point. rev-vdW-DF2, RPBE-D3, HSE06-D3 and ωB97M-V are self-consistent single points on those structures, at 510 eV (570 for ωB97M-V). D3 is the dftd3 library's, with zero damping for RPBE and Becke–Johnson damping for HSE06. The free adsorbate is in a box, at Γ. The DFT code's cutoffs are the middle of a smooth edge, and its single points have its search for lower electronic states. The slab's runs have no spin, and that with the adsorbate was tested for a magnetic state.", "slab": "The slab was cut from a glass that the learned potential PET-MAD-S 1.6 quenched from the melt, and that r²SCAN+rVV10 relaxed to zero stress. Its lower part is held, and carries three split water molecules. That potential placed the water, and annealed the slab, and r²SCAN+rVV10 then chose among several forms. Its cell has 51 O, 12 Zn, 12 In, 12 Ga and 6 H, and one adsorbate on one side, which is 0.86 per nm².", "search": "The learned potential PET-MAD with D3 proposed poses from 80 starts and 48 further moves. DFT took a few steps in 10 trials, and went on to relax 4. The search was for the whole molecule, and didn't look for its reactions, whose products may lie much lower. Starts were put in contact, so a barrier may lie between the gas and a structure here.", "known_errors": "Against 25 measured energies of small molecules on bare MgO, TiO₂ and ZnO, r²SCAN+rVV10 passed our check. It missed them by 0.12 eV on average (20% of their mean), always binding too strongly, and changes between like cases by 0.08 eV (23%). The other methods' errors in the energies were 9% in rev-vdW-DF2, 17% in RPBE-D3, 24% in HSE06-D3 and 19% in ωB97M-V. None of those faces was a glass, so this case counts as unchecked. In 76 adsorptions of molecules on silicon and, less often, its oxide and nitride, mostly weak ones, the mean differences from our values corrected to CCSD(T) were 8% (0.05 eV) for r²SCAN+rVV10, 10% for rev-vdW-DF2, 12% for ωB97M-V, 15% for RPBE-D3 and 17% for HSE06-D3. In 70 random cases, two searches that were at least as thorough as this one differed by over 0.05 eV in five (by up to 1.2 eV, or about 50%), and in a sixth only one of them found a minimum with the molecule whole. So a lower structure is missed in a few per cent or more. In 25 cases, 1.3 to 2 times the area moved the energy by 0.02 eV on average (1%), and 0.19 at most. In 27 cases on nine crystalline faces, a slab half as thick again moved it by 0.01 eV on average (1%) and 0.08 at most, but on rutile TiO₂(110) the thickness moved it by up to 0.3 eV (12%). ", "notes": ["This is one patch of 1.2 nm² of one glass, whose sites differ from each other and from other patches'."], "adsorption_energy_eV": {"r²SCAN+rVV10": -0.41, "rev-vdW-DF2": -0.28, "RPBE-D3": -0.34, "HSE06-D3": -0.38, "ωB97M-V": -0.39}, "agreement": "The 5 functionals agree on the sign. They span 0.13 eV, or 32% of r²SCAN+rVV10's value.", "in_r²SCAN+rVV10": {"geometry": {"about": "A bond here is a distance within 0.4 Å of the sum of two covalent radii, or 0.3 Å with H, and a partial one within about 0.7 Å.", "binding": "Its C is near enough to the surface's Zn for a long or partial bond.", "bonds_to_the_surface": {"adsorbate C (which had bonds to 4 H) to surface Zn (which had bonds to 3 O)": {"ang": [2.63], "bond_index_ICOBI": [0.04]}}, "height_of_its_lowest_C_over_the_outermost_O_ang": 0.67, "its_most_changed_bonds_free_and_adsorbed_ang": {"C–H": [[1.087, 1.098], [1.087, 1.096], [1.088, 1.09], [1.088, 1.088]]}, "largest_move_in_the_slab_but_for_H_ang": {"Zn": 0.12}, "shortest_distance_to_its_periodic_images_ang": 9.1}, "parts_of_the_energy_eV": {"straining_the_slab": 0.03, "straining_the_adsorbate": 0.03, "joining_the_two_in_those_shapes": -0.47}, "rVV10's_term_within_the_whole_eV": -0.13, "bader_charges_e": {"net_on_the_adsorbate's_atoms": 0.04, "at_its_closest_bonds_before_and_after": {"adsorbate C (which had bonds to 4 H)": [0.02, -0.06], "surface Zn (which had bonds to 3 O)": [1.28, 1.29]}}, "dipole_of_the_free_adsorbate_debye": 0.0, "shift_of_the_vacuum_level_on_adsorption_eV": -0.34, "vibrations": {"about": "Harmonic and unscaled. The slab is fixed. Modes against the surface are rough, and those under 100 cm⁻¹ aren't listed.", "free_per_cm": [3151, 3149, 3149, 3031, 1561, 1561, 1326, 1325, 1325], "adsorbed_per_cm": [3144, 3098, 3054, 2949, 1560, 1545, 1356, 1331, 1260, 279, 176, 157, 103], "change_of_zero_point_energy_on_adsorption_eV": 0.03}, "other_relaxed_structures": [{"binding": "No atom of it is within bonding distance of the surface, and it has no ordinary hydrogen bond.", "energy_from_the_same_zero_eV": -0.34}], "structure": {"about": "In Å, from the slab's nearest atom, with z along the outward normal.", "cell_ang": [[10.829, 0.0, 0.0], [0.318, 10.751, 0.0], [0.0, 0.0, 28.0]], "adsorbate": ["C 0.72 -0.45 2.48", "H 0.84 0.54 2.02", "H 0.43 -0.28 3.52", "H 1.67 -0.98 2.46", "H -0.06 -1.08 2.04"], "nearest_atoms_of_the_slab": ["Zn 0.00 0.00 0.00", "O 0.34 1.84 -0.17", "O -1.91 -2.97 1.47", "Zn 2.30 -2.81 0.27", "O 1.33 -1.27 -0.68", "O -1.87 -0.23 -0.31", "Ga -2.31 -1.97 -0.01", "O 1.10 -4.01 0.95", "Ga -0.76 -4.04 0.56", "Zn 3.36 -0.45 -0.53", "O 3.99 -2.12 0.13", "O 2.27 3.73 1.82", "O 3.15 1.39 -0.50", "O -1.01 -3.04 -0.98"]}}, "orbital_levels_from_the_vacuum_eV": {"about": "A thin slab's edges differ from a thick crystal's, and may be those of either face. An empty level within 1.2 eV of the vacuum is left out.", "r²SCAN+rVV10": {"clean_slab_over_the_whole_zone": {"highest_filled": -7.22, "lowest_empty": -5.28}, "free_adsorbate": {"highest_filled": -9.78}, "with_the_adsorbate_on_the_mesh": {"highest_filled": -6.96, "lowest_empty": -4.93, "shares_of_those_on_the_adsorbate": [0.0, 0.01]}}, "HSE06": {"clean_slab_over_the_whole_zone": {"highest_filled": -8.01, "lowest_empty": -4.99}, "free_adsorbate": {"highest_filled": -10.58}, "with_the_adsorbate_on_the_mesh": {"highest_filled": -7.75, "lowest_empty": -4.65, "shares_of_those_on_the_adsorbate": [0.0, 0.01]}}}, "runs_below": "They are those on the slab with its adsorbate, and any that ran out of memory. The references' had like inputs, and are left out with their warnings. The first steps were stopped after six on purpose, which the DFT code can call a failure.", "run_times": ["search for poses with the learned potential PET-MAD-S 1.6.0 and D3 (98 atoms): 1,368 s on 16 vCPUs (AMD EPYC).", "r²SCAN+rVV10 first steps from several poses in the DFT code, 3 runs (98 atoms): 142 to 420 s each on 8 vCPUs (AMD EPYC).", "r²SCAN+rVV10 relaxation, 3 runs (98 atoms): 34 to 272 s each on 8 vCPUs (AMD EPYC).", "r²SCAN+rVV10 forces at displaced structures, for vibrations, in the DFT code (98 atoms): 1,005 s on 8 vCPUs (AMD EPYC).", "r²SCAN+rVV10 single point, 2 runs (98 atoms): 147 to 255 s each on 8 vCPUs (AMD EPYC).", "rev-vdW-DF2 and RPBE single points (98 atoms): 47 s on 8 vCPUs (AMD EPYC).", "HSE06 single point (98 atoms): 19 s on one H200.", "ωB97M-V single point (98 atoms): 27 s on one H200."]}